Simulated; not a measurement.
{"what": "The least recoil energy that knocks Mo off a surface, as in sputtering and in the ion step of plasma atomic layer etching", "surface": "bare Mo(110), then modified (added S: 3 in the cell, or 3.6 per nm²)", "kick": "It's given to the Mo atom, along the outward normal.", "series": "Other records change the material, its ending, the modifier, its coverage, the kicked atoms or the angle.", "method": "Born–Oppenheimer molecular dynamics in plane-wave PAW DFT, with r²SCAN in VASP, a cutoff of 400 eV and no dipole correction. It has a shifted 2×2 mesh, Gaussian smearing of 0.2 eV, whose free energy it follows, and the PAW files Mo and S.", "search": "The kicked atoms are given one common velocity, and the rest start still, at 0 K. Velocity Verlet moves them on VASP's forces, with no thermostat and a time step that keeps each move under about 0.1 Å. As bonds stretch, the electrons are solved again from spin-polarised starts, and a lower state is taken. A trial near the threshold then goes back to about where that state became the lower. The energy that it still gains is added to the outward motion of the kicked atoms and their ligands. A trial ends once the leading atom has turned back, or has come clear, with whatever it carries, by 2.5 Å more than the covalent radii's sum and at least 4 Å, or by 0.8 Å less once it's over the whole slab and pulled by under 0.2 eV/Å. One that does neither in 1.6 ps or 700 steps, or that nears the slab's next image, counts as not leaving. One that is clear counts as leaving if it has energy to spare. That is its kinetic energy along the normal, less the binding that remains and the numerical drift of the total energy, of which a hot molecule, or one with atoms that weren't kicked, is charged only its rise's share. The binding comes from the slab and the fragment calculated apart, each neutral and as it stands. Kicks are tried until one that takes it off and one that doesn't lie within 6%. That assumes that a stronger kick never does less, which can fail where the atom runs into others or can take them with it. Where that seemed likely, a weaker kick was tried too.", "limits": "This is one site and one direction, and counts only the first flight. What leaves is taken to be neutral, and the electrons stay in their lowest state that was found. Their total spin is free to change, which a real flight may be too quick for, and would then cost more. There are no vibrations, which would spread the threshold, and no spin–orbit coupling, which would lower it for a heavy open-shell atom. It isn't the ion energy at which sputtering begins, since an ion passes on only part of its energy, and that has to be turned outwards.", "check_against_measurements": "Three thresholds in r²SCAN were checked against electron-beam damage. A threshold's largest part is the energy to free an atom, which was checked by 24 elements' cohesive energies, without zero-point or spin–orbit terms. In r²SCAN those are a mean of 0.36 eV (6%) off, and the differences between elements 0.51 eV (25%), of which 94% have the right sign. The three thresholds meet the marks that were set beforehand, but those differences miss theirs, of 20%, so a comparison between elemental solids is rough. Mo's own cohesive energy is 5.70 eV, 16.5% under the measured one (Kittel, 2005). Its bonds to other elements weren't checked.", "slab": "Mo₆₀S₃, over 84 Å². The slab was cut from the bulk crystal, with 5 atomic layers. The lowest 2 are held at the bulk's places. The modified layer is the lowest, in r²SCAN+rVV10 in our DFT code, of those that learned potentials proposed after 7,498 trial structures. A plasma leaves a layer that is less ordered, and often thicker. Its lattice is r²SCAN+rVV10's, from our DFT code. Its free atoms were relaxed in r²SCAN in VASP, to a largest force of 0.03 eV/Å.", "threshold_in_r²SCAN": {"eV": 7.69, "between_eV": [7.66, 8.081], "found": "where the spare energy vanishes, by interpolation", "the_Mo_leaves_just_above_it_as": "Mo", "ratio_to_the_frozen_removal_energy": 1.03}, "the_kicked_atoms": {"about": "In r²SCAN, before the kick. Bonds are judged by distance, up to 1.25 times the covalent radii's sum, but none is counted between a compound's cations, and only one for an H on a non-metal. Bader's charges scatter by about 0.1 e between like atoms.", "kicked_mass_Da": 96.0, "depth_of_the_Mo_under_the_highest_atom_Å": 1.68, "bonds_to_the_rest_Å": {"Mo–Mo": [2.64, 2.65, 2.65, 2.66, 2.79, 2.79, 3.12, 3.13, 3.14, 3.15], "Mo–S": [2.77]}, "in_the_way": "Going straight, a kicked Mo would pass 2.21 Å from S 61. They're 2.77 Å apart at rest, and their covalent radii sum to 2.59. So it probably has to squeeze past, and the threshold may not be a measure of its bonds alone.", "Bader_charges_e": {"the_kicked_Mo": 0.13, "mean_of_the_atoms_that_hold_it": {"Mo": 0.11, "S": -0.83}}}, "frozen_removal_energy": {"about": "The energy to take the kicked atoms far away with every atom frozen, theirs and the slab's, as single points on the r²SCAN structure. The slab and the free atoms are each neutral, and each the lowest that a few starting spins led to. The other methods start from r²SCAN's electronic states, and only rVV10 has long-range dispersion. Nothing relaxes, so it's more than a desorption energy.", "eV": {"r²SCAN": 7.43, "r²SCAN+rVV10": 7.84, "PBEsol": 9.07, "RPBE": 7.13}, "the_methods": "agree that it costs energy", "spread_eV": 1.94, "spread_%_of_r²SCAN's": 26.1, "moments_in_r²SCAN_μB": {"free Mo": 6, "the slab that is left": 0.0}}, "trials_in_r²SCAN": [{"kick_eV": 7.66, "outcome": "Mo comes clear, but would fall back", "after_fs": 310, "steps_calculated": 82, "highest_rise_Å": 4.73, "kinetic_energy_along_the_normal_eV": 0.14, "binding_that_remains_eV": 0.15, "spare_eV": -0.03, "gained_by_changes_of_spin_state_eV": 0.03, "drift_of_the_total_energy_%_of_the_kick": 0.2}, {"kick_eV": 8.081, "outcome": "Mo leaves", "after_fs": 255, "steps_calculated": 70, "highest_rise_Å": 4.93, "kinetic_energy_along_the_normal_eV": 0.52, "binding_that_remains_eV": 0.13, "spare_eV": 0.36, "gained_by_changes_of_spin_state_eV": 0.03, "drift_of_the_total_energy_%_of_the_kick": 0.3}, {"kick_eV": 10.7, "outcome": "Mo leaves", "after_fs": 143, "steps_calculated": 53, "highest_rise_Å": 4.69, "kinetic_energy_along_the_normal_eV": 3.21, "binding_that_remains_eV": 0.18, "spare_eV": 3.0, "gained_by_changes_of_spin_state_eV": 0.01, "drift_of_the_total_energy_%_of_the_kick": 0.3}], "the_slowest_flight_that_left": {"about": "In r²SCAN, after the kick of 8.081 eV. The rise, the kinetic energy and the pull are along the normal, for the centre of mass of the kicked atoms with any ligands that hung on them, less any that have broken away. Their moment is that within the PAW spheres, which hold only part of it.", "columns": ["fs", "rise_Å", "kinetic_energy_eV", "the_cell's_potential_energy_eV", "pull_back_eV_per_Å", "moment_μB"], "rows": [[14.41, 0.57, 6.98, 1.09, 3.05, 0.0], [26.91, 1.01, 5.71, 2.28, 2.64, 1.92], [43.68, 1.54, 4.44, 3.35, 2.11, 2.98], [62.7, 2.08, 3.38, 4.31, 1.97, 3.76], [80.9, 2.52, 2.51, 5.18, 1.87, 4.11], [106.01, 3.03, 1.67, 6.21, 1.4, 4.34], [135.73, 3.52, 1.11, 6.81, 0.9, 4.45], [173.95, 4.03, 0.76, 6.97, 0.47, 4.51], [216.42, 4.52, 0.59, 7.11, 0.22, 4.54]], "hardest_pull_eV_per_Å": 3.22, "at_a_rise_of_Å": 0.74, "as_Mo_comes_clear": {"angle_from_the_normal_deg": 9, "kinetic_energy_of_its_sideways_motion_eV": 0.01, "kinetic_energy_of_the_slab_eV": 0.33, "largest_move_of_an_atom_of_the_slab_Å": 0.34}}, "least_energy_of_a_particle_that_could_give_the_kick": {"about": "By the kinematics of one elastic head-on collision, from the r²SCAN threshold. They hold only for one direct hit from behind the atom, as by an electron that has crossed a thin foil, and aren't thresholds for a plasma's ions.", "an_ion_eV": {"He": 50.0, "Ne": 13.4, "Ar": 9.26, "Kr": 7.72, "Xe": 7.88}, "an_electron_keV": 267.0}, "tests_of_the_method": {"The frozen removal energy in r²SCAN on a shifted 4×4 mesh": {"eV": 7.45, "difference_eV": 0.02, "difference_%": 0.3}}, "structure": {"about": "In Å, with atoms counted from 0.", "cell": [[10.428, 0.0, 0.0], [-3.792, 8.044, 0.0], [0.0, 0.0, 24.5]], "symbols": ["Mo", "Mo", "Mo", "Mo", "Mo", "Mo", "Mo", "Mo", "Mo", "Mo", "Mo", "Mo", "Mo", "Mo", "Mo", "Mo", "Mo", "Mo", "Mo", "Mo", "Mo", "Mo", "Mo", "Mo", "Mo", "Mo", "Mo", "Mo", "Mo", "Mo", "Mo", "Mo", "Mo", "Mo", "Mo", "Mo", "Mo", "Mo", "Mo", "Mo", "Mo", "Mo", "Mo", "Mo", "Mo", "Mo", "Mo", "Mo", "Mo", "Mo", "Mo", "Mo", "Mo", "Mo", "Mo", "Mo", "Mo", "Mo", "Mo", "Mo", "S", "S", "S"], "positions": [[-0.474, 4.692, 2.0], [0.0, 7.373, 2.0], [1.422, 0.67, 2.0], [1.896, 3.352, 2.0], [2.37, 6.033, 2.0], [4.266, 2.011, 2.0], [4.74, 4.692, 2.0], [5.214, 7.373, 2.0], [6.636, 0.67, 2.0], [7.11, 3.352, 2.0], [-2.844, 6.033, 2.0], [-0.948, 2.011, 2.0], [0.948, 5.362, 4.223], [5.214, 0.0, 4.223], [2.844, 1.341, 4.223], [3.318, 4.022, 4.223], [3.792, 6.703, 4.223], [5.688, 2.681, 4.223], [6.162, 5.362, 4.223], [0.0, 0.0, 4.223], [8.058, 1.341, 4.223], [-1.896, 4.022, 4.223], [-1.422, 6.703, 4.223], [0.474, 2.681, 4.223], [2.368, 6.031, 6.465], [6.638, 0.662, 6.434], [4.269, 2.013, 6.465], [4.738, 4.701, 6.434], [3.792, 6.704, 8.674], [8.059, 1.34, 8.722], [5.688, 2.68, 8.62], [6.162, 5.362, 8.725], [5.297, 7.408, 10.828], [-0.94, 1.994, 10.845], [7.029, 3.314, 10.828], [-2.85, 6.049, 10.849], [7.107, 3.35, 6.465], [11.378, -2.019, 6.434], [9.008, -0.669, 6.465], [9.477, 2.019, 6.434], [8.532, 4.022, 8.675], [12.799, -1.341, 8.722], [10.428, -0.001, 8.62], [10.902, 2.68, 8.725], [10.037, 4.727, 10.828], [3.799, -0.687, 10.845], [11.769, 0.633, 10.828], [1.89, 3.368, 10.849], [8.055, 8.713, 6.465], [12.326, 3.343, 6.434], [9.956, 4.694, 6.465], [10.425, 7.382, 6.434], [9.48, 9.385, 8.674], [13.747, 4.021, 8.723], [11.376, 5.361, 8.62], [11.85, 8.043, 8.725], [10.984, 10.09, 10.828], [4.747, 4.675, 10.846], [12.718, 5.995, 10.828], [2.838, 8.731, 10.848], [13.263, 1.359, 12.525], [8.518, 4.051, 12.526], [3.772, 6.745, 12.526]], "held_atoms": [0, 1, 2, 3, 4, 5, 6, 7, 8, 9, 10, 11, 12, 13, 14, 15, 16, 17, 18, 19, 20, 21, 22, 23], "kicked_atoms": [35], "direction_of_the_kick": [0, 0, 1], "moves_of_over_0.2_Å_by_the_end_of_the_trial_at_8.081_eV": {"Mo 35": [-0.19, 0.35, 4.92], "S 60": [-0.02, -0.22, 0.05], "S 61": [0.14, -0.29, 0.09], "S 62": [0.25, -0.15, -0.01]}}, "run_times": ["r²SCAN relaxation in VASP (63 atoms): 1,492 s on 32 vCPUs (Intel Xeon).", "single point in VASP (r²SCAN), 7 runs (62 to 63 atoms): 292 to 868 s each on 32 vCPUs (AMD EPYC, Intel Xeon).", "single points of a free atom or molecule in VASP, in several spin states (r²SCAN) (1 atoms): 260 s on 16 vCPUs (AMD EPYC).", "a leg of a r²SCAN trajectory in VASP, 8 runs (63 atoms): 1,729 to 5,292 s each on 32 vCPUs (AMD EPYC, Intel Xeon).", "single points in VASP (r²SCAN, r²SCAN+rVV10, PBEsol, RPBE), 2 runs (62 to 63 atoms): 366 to 472 s each on 32 vCPUs (AMD EPYC).", "single points of a free atom or molecule in VASP, in several spin states (r²SCAN, r²SCAN+rVV10, PBEsol, RPBE) (1 atoms): 277 s on 16 vCPUs (AMD EPYC).", "r²SCAN single point in VASP, with Bader's charges by critic2 (63 atoms): 297 s on 32 vCPUs (AMD EPYC)."]}